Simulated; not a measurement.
{"formula": "Ta4AlC3", "space_group": "P6_3/mmc", "property": "the elastic constants, and the bulk, shear and Young's moduli", "method": {"name": "small strains, starting from the crystal as relaxed in RPBE", "program": "our DFT code", "run_in": "RPBE", "as_run": ["Our DFT code strained the relaxed crystal, in RPBE."], "in_general": "The cell is strained slightly along each independent direction, its atoms are relaxed, and the elastic constants are read from the stresses, in the ground state's own method and magnetic order. The moduli are Hill's means for a dense polycrystal at 0 K. They say how a perfect crystal gives at first, and nothing of when it yields or breaks. Our DFT code, VASP or ABINIT gives the forces and stresses, and our own scripts fit the constants to them. Outside our DFT code they also relax the atoms, and they correct VASP's stress for its cutoff.", "caveats": ["Two forms have this group. This is α, of the Ti₄AlN₃ type, and β is calculated apart."]}, "notes": ["Our DFT code strained the relaxed crystal, in RPBE."], "caution": "Some of these results are doubtful; see the notes after them.", "values": {"bulk_modulus_in_GPa": 227, "shear_modulus_in_GPa": 147, "Young's_modulus_in_GPa": 362}, "structure": {"cell": {"a": 3.152, "c": 24.369}, "sites": [["Ta", "4e", 0, 0, 0.1571], ["Ta", "4f", "1/3", "2/3", 0.0552], ["Al", "2c", "1/3", "2/3", 0.25], ["C", "2a", 0, 0, 0], ["C", "4f", "1/3", "2/3", 0.6079]], "relaxed_in": "RPBE", "starting_structure": "a measured one from the Crystallography Open Database"}, "notes_on_the_results": {"notes": ["Elastic constants in GPa (atoms relaxed under strains of about 2%, x along a and y in the plane of a and b): C₁₁ = 426, C₁₂ = 145, C₁₃ = 137, C₃₃ = 363, C₄₄ = 166.", "A polycrystal, by Hill's mean: bulk modulus 227 GPa, shear modulus 147 GPa, Young's modulus 362 GPa, Poisson's ratio 0.23.", "A strain moves atoms by up to 0.07 Å, so a constant may depend on the strain's size."]}, "run_times": {"this_calculation": ["Our DFT code, RPBE relaxation in a fixed cell for the elastic constants, 5 runs (16 atoms, 1,323 k-points): from 18 s to 2.0 min (both of those: 6 steps) on 16 vCPUs, summing to 4.9 min.", "Our DFT code, RPBE single point for the elastic constants (16 atoms, 1,323 k-points): 8 s on 16 vCPUs (Intel Xeon).", "Together these used 81 vCPU-minutes."]}}